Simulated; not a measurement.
{"series": "HCl* → Cl* + H* on Mo₃Si(110)", "what_changes": "the layer that covers the face", "about": "These values are gathered from the members' own records, and the series may have further members that aren't given here. A pair of members is compared in the methods that have both. The methods disagree on it if two put it in opposite orders, each by more than any stated margin, and it's otherwise too close to tell if one is within that margin. Signs are counted likewise. A percentage is null where the mean size is within the margin. Agreement between methods doesn't show that they're right.", "quantities": [{"quantity": "the top above the free molecule, in eV", "methods_and_checks": ["Plane-wave PAW DFT. rev-vdW-DF2 made the structures and vibrations, from starts that learned potentials proposed, and r²SCAN+rVV10, optB88-vdW and RPBE are single points on those structures. optB88-vdW is close kin to rev-vdW-DF2, so their agreement shows little. RPBE has no dispersion, so it binds large fragments too weakly, to the slab and to each other. A star marks what is adsorbed. Energies are electronic, with no zero-point energy unless they say so. PET-MAD ran with D3 dispersion. A covered cell keeps its whole layer, and no barrier to getting through that is counted. Against 15 barriers of small molecules on Ru, Rh, Ir and NiAl, derived from measurements (three are those of functionals that match molecular beams, one of them RPBE), the mean absolute error was 0.41 eV (46% of the mean size) in rev-vdW-DF2, 0.50 (55%) in r²SCAN+rVV10, 0.35 (39%) in optB88-vdW and 0.16 (18%) in RPBE. On average rev-vdW-DF2 put the 7 from the gas 0.56 eV (77%) too low, the 5 splittings on the surface 0.29 eV (31%) too low and the 3 recombinations 0.28 eV (22%) too high. In rev-vdW-DF2, 29 differences between them of over 0.2 eV (0.87 on average) were 58% off, and 86% had the right sign. So rev-vdW-DF2 missed our pass mark (0.2 eV and 25%, with differences under 50% off and 85% right in sign). RPBE met it. Trends between faces are barely tested. No measured case had a halogen, a precursor or a large ligand, or was on Mo or a silicide. That check is of clean faces. Among spectators only two values were checked, water's binding among O on Ru and CO's barrier to burning among O on Rh (with 0.44 of a layer, against the measured 0.5), and the mean absolute error was 0.18 eV (20% of the mean size) in rev-vdW-DF2, 0.33 (37%) in r²SCAN+rVV10, 0.18 (21%) in optB88-vdW and 0.27 (30%) in RPBE. These are too few for a pass."], "members": [{"member": "none", "note": "The saddle's mode hardly changes the reacting Cl–H distance, so it's mainly another motion, such as a turn, a slide or an approach to the slab.", "rev-vdW-DF2": -0.23, "r²SCAN+rVV10": -0.26, "optB88-vdW": -0.25, "RPBE": 0.13}, {"member": "C*, 12 in the cell, or 8.9 a nm²", "note": "Its own record lists doubts.", "rev-vdW-DF2": -0.11, "r²SCAN+rVV10": -0.12, "optB88-vdW": -0.08, "RPBE": 0.48}, {"member": "Cl*, 12 in the cell, or 8.9 a nm²", "note": "Its own record lists doubts. ", "rev-vdW-DF2": 1.02, "r²SCAN+rVV10": 0.99, "optB88-vdW": 1.15, "RPBE": 1.96}, {"member": "N*, 16 in the cell, or 11.8 a nm²", "note": "On the lowest proposed path DFT found no saddle, and its start relaxed straight to the products. Its own record lists doubts. ", "rev-vdW-DF2": 0.29, "r²SCAN+rVV10": 0.14, "optB88-vdW": 0.26, "RPBE": 0.52}, {"member": "O*, 16 in the cell, or 11.8 a nm²", "note": "Its own record lists doubts. ", "rev-vdW-DF2": 0.37, "r²SCAN+rVV10": 0.21, "optB88-vdW": 0.37, "RPBE": 0.74}], "agreement": {"margin": 0.05, "all methods but RPBE": {"on_each_member's_sign": {"agree": 5, "disagree": 0}, "on_each_pair's_order": {"agree": 10, "disagree": 0}}, "all methods": {"on_each_member's_sign": {"agree": 3, "disagree": 2}, "on_each_pair's_order": {"agree": 9, "disagree": 0, "too_close_to_tell": 1}}, "r²SCAN+rVV10 against rev-vdW-DF2": {"on_each_member's_sign": {"agree": 5, "disagree": 0}, "on_each_pair's_order": {"agree": 10, "disagree": 0}, "mean_difference": -0.076, "mean_absolute_difference_as_percent_of_the_mean_size": 18.8, "mean_absolute_difference_in_changes_between_members_as_percent_of_their_mean_size": 14.1}, "optB88-vdW against rev-vdW-DF2": {"on_each_member's_sign": {"agree": 5, "disagree": 0}, "on_each_pair's_order": {"agree": 10, "disagree": 0}, "mean_difference": 0.022, "mean_absolute_difference_as_percent_of_the_mean_size": 10.4, "mean_absolute_difference_in_changes_between_members_as_percent_of_their_mean_size": 12.4}, "RPBE against rev-vdW-DF2": {"on_each_member's_sign": {"agree": 3, "disagree": 2}, "on_each_pair's_order": {"agree": 9, "disagree": 0, "too_close_to_tell": 1}, "mean_difference": 0.498, "mean_absolute_difference_as_percent_of_the_mean_size": 123.3, "mean_absolute_difference_in_changes_between_members_as_percent_of_their_mean_size": 55.4}}}]}